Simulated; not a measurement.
{"reaction": "SnH3(NH2) → SnH3 + NH2", "what": "Loss of NH2 from amidotrihydridotin as a radical, in the gas", "ligands": {"NH2": "amido"}, "about": "Each species is calculated as one uncharged molecule in vacuum, in its lowest form found, whatever its form in a real solid, liquid or vapour. Molecules are chosen to fill series, and some have never been made.", "series": ["Loss of NH2 from MH3(NH2) as a radical, in the gas", "Loss of X from SnH3X as a radical, in the gas", "Loss of NH2 from Sn(NH2)Z3 as a radical, in the gas"], "method": {"program": "The DFT code, in Gaussian basis sets, with all electrons and scalar relativity (X2C).", "structures": "Shapes, conformers and spins were searched with the learned potential OrbMol-v2. The lowest few of each spin were then relaxed in PBE0-D3(BJ), which also gave the harmonic vibrations. That used x2c-TZVPPall on C and H, and the energies' basis on other atoms.", "energies": "Single points on those structures, each with a search for lower electronic states, in x2c-TZVPPall (quadruple zeta from K on) with added diffuse functions, and with no counterpoise correction. Open shells are unrestricted, and so is a singlet where that lowers it. Each species has the spin that is lowest in ωB97M-V, which is the main method. ωB97M(2) is a double hybrid.", "CCSD(T)": "On restricted Hartree–Fock orbitals, in x2c-TZVPPall, plus MP2's change on going to x2c-QZVPPall with added diffuse functions. Hf to Hg instead have cc-pwCVTZ-PP and cc-pwCVQZ-PP, with core potentials. The valence is correlated, with any shells just under it, and the rest is frozen. It isn't extrapolated to a complete basis.", "thermal_terms": "An ideal gas at 1 bar, of rigid rotors with PBE0-D3(BJ)'s unscaled harmonic vibrations. The entropy of modes under about 100 cm⁻¹ is damped by Grimme's formula. Only one conformer counts, so entropies and free energies of floppy molecules are rough. All the methods share these terms, and the spin–orbit shift.", "charges_and_bond_orders": "Intrinsic charges and spin populations come from the DFT code's own form of intrinsic atomic orbitals, and bond orders are Wiberg–Mayer indices in similar orbitals.", "spin_orbit_coupling": "Its shift is that of self-consistent two-component PBE0, in a triple-zeta basis with spin–orbit core potentials on heavy atoms. A light degenerate radical has its first-order lowering instead, and a free F, Cl or Br atom has its hydride's shift plus that lowering (an atom's from the DFT code's built-in PBE atom)."}, "check_against_measurements": "This reaction counts as unchecked, as the check had too few cases like it. On 36 measured main-group bond enthalpies (nearly all to H, halogens or alkyls, and none of them to Ga or In), ωB97M-V is off by a mean of 10 kJ/mol (3.1%), and passes the marks that were set beforehand.", "check_of_the_search": "Of 139 random reactions that were searched again, with 2.5 times the effort and other random starts, 0 of 263 species and 2 of 32 saddles came out over 4 kJ/mol lower. The largest fall in a barrier was 41 kJ/mol (13%). The reaction enthalpies moved by a mean of 0.1 kJ/mol (0.04%). That leaves out 1 whose repeat hadn't ended.", "products_less_reactants": {"enthalpy_at_298_K_kJ_per_mol": {"ωB97M-V": 308.7, "PBE0-D3(BJ)": 299.0, "r²SCAN-D4": 288.1, "ωB97M(2)": 315.1, "CCSD(T)": 309.2}, "agreement": "The 5 values agree on its sign. They span 27 kJ/mol, or 9% of ωB97M-V's.", "its_parts_kJ_per_mol": {"ωB97M-V electronic energy": 325.2, "spin–orbit shift": -0.4, "PBE0-D3(BJ) zero-point energy": -22.0, "heating to 298 K": 5.9}, "PBE0-D3(BJ)_entropy_at_298_K_J_per_mol_K": 144, "ωB97M-V_Gibbs_energy_at_1_bar_kJ_per_mol": {"298 K": 266, "500 K": 236, "700 K": 207}, "D3(BJ)_dispersion's_part_of_PBE0's_value_kJ_per_mol": 4.1}, "the_broken_bond_in_PBE0-D3(BJ)": {"ligand": "NH2", "distances_Å": {"Sn–N": 2.036}, "bond_order": 0.87, "relaxed_force_constant_N_per_m": 259, "ligand's_intrinsic_charge_e": -0.38, "ligand's_Bader_charge_e": -0.53, "electronic_energy_to_part_the_unrelaxed_fragments_kJ_per_mol": 316, "their_relaxation_afterwards_kJ_per_mol": {"the rest": 0, "the ligand": -1}}, "ceilings_on_the_rate": {"method": "A rough ceiling, as no path was searched: the equilibrium constant, times the rate at which the two products would rejoin if every collision of hard spheres 5 Å across did so, and at most kT/h. A barrier to rejoining, a change of spin or the need to line up makes the real rate lower, perhaps by powers of ten. It's the forward rate alone, in the high-pressure limit, so a small molecule at a reactor's pressure can be far slower, and a surface far faster. The rates aren't checked against measurements, and an error of 10 kJ/mol changes one 8-fold at 300 °C. The methods share their entropies, whose error can be tenfold too, and isn't in the spread.", "200 °C": {"log10_of_the_rate_per_s": {"ωB97M-V": -16.5, "PBE0-D3(BJ)": -15.4, "r²SCAN-D4": -14.2, "ωB97M(2)": -17.2, "CCSD(T)": -16.6}, "spread_across_methods_in_powers_of_ten": 3.0, "in_ωB97M-V": {"set_by": "the products' parting", "ΔH_kJ_per_mol": 308, "log10_of_the_prefactor_of_exp(−ΔH/RT)_per_s": 17.6}}, "300 °C": {"log10_of_the_rate_per_s": {"ωB97M-V": -10.6, "PBE0-D3(BJ)": -9.7, "r²SCAN-D4": -8.7, "ωB97M(2)": -11.2, "CCSD(T)": -10.6}, "spread_across_methods_in_powers_of_ten": 2.5, "in_ωB97M-V": {"set_by": "the products' parting", "ΔH_kJ_per_mol": 308, "log10_of_the_prefactor_of_exp(−ΔH/RT)_per_s": 17.5}}, "400 °C": {"log10_of_the_rate_per_s": {"ωB97M-V": -6.5, "PBE0-D3(BJ)": -5.7, "r²SCAN-D4": -4.9, "ωB97M(2)": -6.9, "CCSD(T)": -6.5}, "spread_across_methods_in_powers_of_ten": 2.1, "in_ωB97M-V": {"set_by": "the products' parting", "ΔH_kJ_per_mol": 307, "log10_of_the_prefactor_of_exp(−ΔH/RT)_per_s": 17.4}}}, "species": [{"species": "SnH3(NH2)", "name": "amidotrihydridotin", "formula": "H5NSn", "spin": "singlet", "starts_relaxed": {"by the learned potential": 24, "by DFT, until clearly higher": 3}, "in_PBE0-D3(BJ)": {"bonds_to_the_centre": [{"ligand": "H", "count": 2, "distances_Å": {"Sn–H": 1.706}, "bond_order": 0.94, "relaxed_force_constant_N_per_m": 222, "ligand's_intrinsic_charge_e": -0.15}, {"ligand": "H", "count": 1, "distances_Å": {"Sn–H": 1.718}, "bond_order": 0.9, "relaxed_force_constant_N_per_m": 211, "ligand's_intrinsic_charge_e": -0.17}, {"ligand": "NH2", "count": 1, "distances_Å": {"Sn–N": 2.036}, "bond_order": 0.87, "relaxed_force_constant_N_per_m": 259, "ligand's_intrinsic_charge_e": -0.38}], "angles_degrees": {"H–Sn–H": [110, 112], "H–Sn–N": [106, 113]}, "centre's_charge_e": {"intrinsic": 0.85, "Bader": 1.59}, "dipole_moment_D": 1.04, "highest_filled_level_eV": -7.26, "orbital_gap_eV": 6.73, "zero_point_energy_kJ_per_mol": 118.6, "entropy_at_298_K_J_per_mol_K": 290, "strongest_harmonic_infrared_bands_[cm⁻¹,km/mol]": [[558, 136], [637, 97], [717, 173], [1901, 192], [1955, 266]], "atoms_Å": "Sn 0.000 0.000 0.000; H -0.495 -1.134 -1.175; H 0.281 1.543 -0.672; H -1.182 0.109 1.242; N 1.809 -0.650 0.669; H 2.214 -0.038 1.366; H 1.769 -1.575 1.078"}}, {"species": "SnH3", "name": "tin trihydride", "formula": "H3Sn", "spin": "doublet", "⟨S²⟩_in_ωB97M-V": 0.751, "starts_relaxed": {"by the learned potential": 16, "by DFT, until clearly higher": 3}, "in_PBE0-D3(BJ)": {"bonds_to_the_centre": [{"ligand": "H", "count": 3, "distances_Å": {"Sn–H": 1.716}, "bond_order": 0.96, "relaxed_force_constant_N_per_m": 209, "ligand's_intrinsic_charge_e": -0.13}], "angles_degrees": {"H–Sn–H": [110]}, "centre's_charge_e": {"intrinsic": 0.38, "Bader": 1.01}, "centre's_intrinsic_spin_population": 0.93, "dipole_moment_D": 0.27, "highest_filled_level_eV": -6.13, "orbital_gap_eV": 3.09, "zero_point_energy_kJ_per_mol": 46.1, "entropy_at_298_K_J_per_mol_K": 240, "strongest_harmonic_infrared_bands_[cm⁻¹,km/mol]": [[632, 93], [697, 132], [1870, 29], [1907, 440]], "atoms_Å": "Sn 0.000 0.000 0.000; H 1.246 -0.914 -0.747; H 0.474 1.646 0.113; H -0.314 -0.622 1.568"}}, {"species": "NH2", "name": "aminyl radical", "formula": "H2N", "smiles": "[NH2]", "spin": "doublet", "⟨S²⟩_in_ωB97M-V": 0.753}], "run_times": ["search over shapes, conformers and spins, with the learned potential OrbMol-v2, 3 runs (3 to 7 atoms): 13 to 27 s each on 4 vCPUs (AMD EPYC).", "PBE0-D3(BJ) relaxations and vibrations, in the DFT code, 3 runs (3 to 7 atoms): 11 to 176 s each on 4 vCPUs (AMD EPYC).", "single points in four functionals, with PBE0's charges and bond orders, in the DFT code, 3 runs (3 to 7 atoms): 13 to 48 s each on 4 vCPUs (AMD EPYC).", "PBE0 single points without and with spin–orbit coupling, in the DFT code, 3 runs (3 to 7 atoms): 5 to 6 s each on 4 vCPUs (AMD EPYC).", "CCSD(T) in a triple-zeta basis, and MP2 in a quadruple-zeta one, in the DFT code (7 atoms): 14 s on 8 vCPUs (AMD EPYC).", "CCSD(T) in a triple-zeta basis, and MP2 in a quadruple-zeta one, in the DFT code, 2 runs (3 to 4 atoms): 6 to 10 s each on 4 vCPUs (AMD EPYC).", "PBE0-D3(BJ) single points of the two unrelaxed fragments, in the DFT code (4 atoms): 8 s on 4 vCPUs (AMD EPYC)."]}